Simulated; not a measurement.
{"property": "capture of carriers at a defect's level", "host": "wurtzite AlN", "formula": "AlN", "space_group": "P6_3mc", "defect": "Si on a site of Al next to a vacancy of N", "symbol": "Si_Al–v_N", "level": "(-1/-2)", "method": "Every value is calculated by DFT, and not measured, in our plane-wave PAW DFT code. Each is under its method's name: the screened hybrid HSE06; DD-r²SCAN, which is r²SCAN with a share of 1/ε∞ = 0.236 of unscreened exact exchange; the middle-range hybrid HISS; or plain r²SCAN, whose gap is too narrow. The cell has 160 sites, on r²SCAN's lattice, with one mean-value k-point and smooth cutoffs centred on 480 eV (HSE06 and HISS) and 510 eV (DD-r²SCAN and r²SCAN). Each charge's start came from a search of many sites, shapes and spins in r²SCAN and HSE06, on an earlier build. HSE06 relaxed those starts. To find two states that a downhill path joins, one charge's structure is then given the other charge and relaxed. Each method relaxed both states at those spins, and followed each along the line through the minima, with closed shells kept unpolarised. Lower electronic states were searched for at both minima's structures, and not at the other points. The points take a looser SCF tolerance than the default, which moved a test's energy by under 0.2 meV. Where the carrier leaves its orbital on the defect, the difference of the two curves is extended as a straight line. Levels have Kumagai and Oba's correction (Phys. Rev. B 89, 195205), and count from that method's own band edges. The ions beyond the cell are added, as a second vibration that a point charge displaces, to the relaxation energies, Huang–Rhys factors, light, barriers and cross-sections. Cross-sections follow Alkauskas, Yan and Van de Walle (Phys. Rev. B 90, 075202), on each method's anharmonic curves. All take HSE06's electron–phonon coupling with the bands within 26 meV of the edge, uncorrected for the cell's charge, and a point charge's Sommerfeld factor at HSE06's harmonic mean mass. That analysis is by our own code. There is no spin–orbit coupling, dispersion term, vibrational entropy or narrowing of the gap by vibrations.", "lab_check": {"result": "This kind missed most of the marks that were set before it was compared with measurements. Only its levels passed. The figures are HSE06's, mostly for Si, Ge and GaN, and no gate oxide or silicon nitride was checked.", "levels": "Passed in HSE06 and DD-r²SCAN, and missed in the other two. 55 of 57 were found, and missed by 0.13 eV on average (10% of the gap), and by up to 0.67. DD-r²SCAN's missed by 0.13, HISS's by 0.18 and r²SCAN's by 0.28. Differences within a host missed by 0.14 eV, which is 90% of their mean size, though those over 0.2 eV had the right sign in 93% of pairs. The only three in oxides (Ga₂O₃ and ZnO) were all about 0.4 eV too shallow (34 to 71% of their depth). HSE06's gaps of GaN and AlN are 8% too narrow, and the other hybrids' 5 to 16% too wide. Oxides' gaps may be further off.", "relaxation_energies": "Missed. 20 were too large by 0.17 eV on average (53% of the measured mean), as an offset and not a factor, and the other hybrids' were larger still. In GaN about 0.07 eV of that comes from how the measured ones are defined. Changes within a host were good to 28%, and those over 0.1 eV had the right sign in 96% of pairs. Ten phonon energies were 37% too low, largely as they leave out the ions beyond the cell.", "light": "Missed. All 16 energies were too low, by 0.45 eV on average (17%; DD-r²SCAN's missed by 12% and HISS's by 11%) and by up to 1.3 in ZnO, though changes over 0.2 eV within a host all had the right sign. Ten widths in GaN were within 11% on average, but their order was unreliable.", "cross_sections": "Missed badly. 30 of 44 got a value. The 16 that release under three times their relaxation energy were off by a median factor of 10, and by up to 10⁵. The other 14 were off by a median factor of about 6,000, and by up to 10¹⁰ or more, nearly all too low, as were all 7 at attractive centres.", "barriers": "Missed. The cross-sections' own had a value for only 11, which missed by 0.02 eV on average, or as much as their size. Of the 16 classical barriers on the curves, 8 were under 0.1 eV, and the rest were 0.12 to 2.3 eV. So a high barrier or a small cross-section here doesn't show that the real capture is slow."}, "known_error": "A random sample, of 69 levels of 25 defects, was repeated in HSE06 in a cell about twice as large, at one k-point. In gaps over 2 eV the levels moved by 0.3% of the gap on average, the relaxation energies by 1.5% of their mean and the barriers by 5% of theirs. In narrower gaps those were 1.3%, 7% and 27%, the last mostly in a few cases. Cross-sections typically moved under twofold, but at worst by over 10⁵ (in Ge). By the later, fuller set of those repeats, about one in nine distances between the minima, and one in seven Huang–Rhys factors, moved by 10% or more. Searching 26 crossings in all coordinates changed their barriers by about 20% of their mean, and lowered 5 by over 0.1 eV. In a small cell, VASP's HSE06 repeated 172 sums of the two relaxation energies to 0.3% of their mean in the wider gaps, and to 0.5% in the narrower. In one more it ended in another electronic state, and was 55% higher. A barrier that rests on an extended curve is rough. Searching 61 defects again, with three times the random moves, found a lower state at 7 of their 183 stable charges (4%).", "definitions": "Q is the mass-weighted distance along the straight line from the higher charge's minimum (x = 0) to the lower's (x = 1). A charge's relaxation energy is its energy at the other's structure above its own minimum. Its phonon energy is from the cell's curvature along Q about that minimum, and its Huang–Rhys factor counts the phonons in its relaxation. A barrier on the curves is the least classical energy at which the two states meet, with the carrier at its band's edge. Tunnelling or a crossing off the line can make a real activation energy far lower, and a repulsive centre's field adds to it. Marcus's is (released − λ)²/4λ, for the mean relaxation energy λ, where the two are within twofold. A capture is inverted if it releases more than the final charge's relaxation energy. Light's energies are vertical ones, between the level and that band's edge. They're given where they lie in the gap and both charges keep the carrier on the defect, and don't show that it glows. A width is at half height, for a Gaussian. It takes one vibration along the line for all those in the cell, and so is narrower than they would give wherever soft and stiff ones both take part. A cross-section is for direct capture by many phonons alone, into one final structure, and is the coefficient over √(3kT/m), with the density-of-states mass. It leaves out capture through excited or hydrogen-like states, other vibrations, Auger capture and light, so a real one can be far larger. The carrier is taken to be in its band, though many oxides trap holes by themselves. A host's atom between the sites, with an empty site beside it, has sometimes just swung aside by about 1 Å, with its bonds whole. A small v is a vacancy.", "notes_with_values_in_HSE06_unless_they_name_another_method": ["Some of these results are doubtful; see the notes after them."], "band_gap_eV": {"HSE06": 5.59, "DD-r²SCAN": 6.65, "HISS": 6.62, "r²SCAN": 4.91}, "level_above_valence_band_eV": {"HSE06": 4.57, "DD-r²SCAN": 5.12, "HISS": 5.08, "r²SCAN": 4.03}, "distance_between_the_minima_u½Å": {"HSE06": 2.36, "DD-r²SCAN": 2.6, "HISS": 2.76, "r²SCAN": 2.37}, "longest_move_of_an_atom_Å": {"HSE06": 0.34, "DD-r²SCAN": 0.37, "HISS": 0.38, "r²SCAN": 0.34}, "part_of_each_relaxation_energy_from_ions_beyond_the_cell_eV": 0.2, "states": [{"charge": -1, "net_spin_μB": 1, "structure_in_HSE06": "One Si lies 0.63 Å from a 4-fold site of Al, with 3 N at 1.95 to 2.42 Å and 1 Al at 2.45 Å. A 4-fold site of N is empty, 1.33 Å from the Si.", "relaxation_energy_eV": {"HSE06": 1.07, "DD-r²SCAN": 1.16, "HISS": 1.22, "r²SCAN": 1.05}, "phonon_energy_meV": {"HSE06": 44, "DD-r²SCAN": 44, "HISS": 45, "r²SCAN": 42}, "Huang_Rhys_factor": {"HSE06": 22.0, "DD-r²SCAN": 24.0, "HISS": 24.0, "r²SCAN": 22.0}}, {"charge": -2, "net_spin_μB": 0, "structure_in_HSE06": "One Si lies 0.86 Å from a 4-fold site of Al, with 3 N at 2.07 to 2.50 Å and 3 Al at 2.39 to 2.48 Å. A 4-fold site of N is empty, 1.05 Å from the Si.", "relaxation_energy_eV": {"HSE06": 0.92, "DD-r²SCAN": 1.02, "HISS": 1.06, "r²SCAN": 0.94}, "phonon_energy_meV": {"HSE06": 36, "DD-r²SCAN": 35, "HISS": 35, "r²SCAN": 36}, "Huang_Rhys_factor": {"HSE06": 22.0, "DD-r²SCAN": 25.0, "HISS": 26.0, "r²SCAN": 22.0}}], "electron_capture": {"reaction": "Si_Al–v_N(-1) + e⁻ → Si_Al–v_N(-2)", "centre": "repulsive", "energy_released_eV": {"HSE06": 1.02, "DD-r²SCAN": 1.52, "HISS": 1.54, "r²SCAN": 0.88}, "barrier_on_the_curves_eV": {"HSE06": 0.0, "r²SCAN": 0.0}, "Marcus's_barrier_eV": {"HSE06": 0.0, "DD-r²SCAN": 0.04, "HISS": 0.04, "r²SCAN": 0.0}, "emitted_light_eV": {"HSE06": 0.11, "DD-r²SCAN": 0.51, "HISS": 0.49}, "absorbed_light_that_frees_the_carrier_eV": {"HSE06": 2.09, "DD-r²SCAN": 2.69, "HISS": 2.77, "r²SCAN": 1.93}, "direct_multiphonon_cross_section_at_300_K_cm²": {"HSE06": 2.6e-18, "DD-r²SCAN": 3.7e-19, "HISS": 4.4e-19, "r²SCAN": 2.8e-18}, "its_range_among_the_hybrids_in_decades": 0.8, "in_HSE06": {"coupling_eV_per_u½Å": 0.0072, "coupling_taken_at": "Si_Al–v_N(-2)", "Sommerfeld_factor_at_300_K": 0.0077, "coefficient_at_300_K_cm³_per_s": 5.6e-11, "cross_section_cm²": {"150 K": 6.4e-19, "450 K": 4.7e-18}, "its_activation_energy_near_300_K_eV": 0.04}}, "hole_capture": {"reaction": "Si_Al–v_N(-2) + h⁺ → Si_Al–v_N(-1)", "centre": "attractive", "energy_released_eV": {"HSE06": 4.57, "DD-r²SCAN": 5.12, "HISS": 5.08, "r²SCAN": 4.03}, "barrier_rests_on_an_extended_curve_in": "HSE06, DD-r²SCAN, HISS and r²SCAN", "barrier_on_the_curves_eV": {"HSE06": "over 2.5", "DD-r²SCAN": "over 2.5", "HISS": "over 2.5", "r²SCAN": "over 2.5"}, "Marcus's_barrier_eV": {"HSE06": "over 2.5", "DD-r²SCAN": "over 2.5", "HISS": "over 2.5", "r²SCAN": 2.31}, "emitted_light_eV": {"HSE06": 3.5, "DD-r²SCAN": 3.96, "HISS": 3.85, "r²SCAN": 2.98}, "its_width_at_0_K_eV": {"HSE06": 0.5, "DD-r²SCAN": 0.5, "HISS": 0.49, "r²SCAN": 0.49}, "absorbed_light_that_frees_the_carrier_eV": {"HSE06": 5.49, "DD-r²SCAN": 6.14, "HISS": 6.13}, "doubts_on_the_cross_section": "In HSE06 the capture releases over three times its relaxation energy, where one vibration gives far too little, and other routes usually take over. An attractive centre often captures much faster through its hydrogen-like states.", "direct_multiphonon_cross_section_at_300_K_cm²": {"HSE06": "under 1e-24", "DD-r²SCAN": "under 1e-24", "HISS": "under 1e-24", "r²SCAN": "under 1e-24"}, "in_HSE06": {"coupling_eV_per_u½Å": 0.04, "coupling_taken_at": "Si_Al–v_N(-1)", "Sommerfeld_factor_at_300_K": 32.0}}, "agreement_between_methods": {"the_level_lies": {"in the gap's upper half": "HSE06, DD-r²SCAN, HISS and r²SCAN"}, "the_lower_barrier_on_the_curves_is": {"the electron's": "HSE06, DD-r²SCAN, HISS and r²SCAN"}, "the_electron's_capture_is": {"inverted": "HSE06, DD-r²SCAN and HISS", "not inverted": "r²SCAN"}, "the_hole's_capture_is": {"inverted": "HSE06, DD-r²SCAN, HISS and r²SCAN"}, "range_of_λ_among_the_hybrids_as_percent_of_its_mean": 14}, "atoms_in_HSE06": {"orbital_that_takes_the_carrier": "By Löwdin's projections at x = 0.5 and one k-point, which can make like atoms differ, it has 25% on Si1 (mostly p), 16% on Al2 (mostly p), 15% on Al1 (mostly p), 7% on N2 (mostly p) and 5% on N4 (mostly p), and 3% on the half of the atoms that is furthest from the defect.", "bonds_and_near_distances_that_change_most_Å_from_-1_to_-2": ["N2–Si1 1.955 → 2.464", "Al1–Si1 2.672 → 2.399", "Al2–Si1 2.666 → 2.475", "Al2–Al1 3.082 → 3.206", "N1–Si1 1.955 → 2.067", "Al5–N2 1.910 → 1.826", "Al4–N2 1.907 → 1.833", "Al2–Al3 3.237 → 3.209"], "shortest_distances_between_a_vacancy's_neighbours_Å": ["Al–Si 2.45 → 2.39 (3.11 in the perfect crystal)", "Al–Si 2.67 → 2.40 (3.11 in the perfect crystal)", "Al–Si 2.67 → 2.48 (3.07 in the perfect crystal)", "Al–Al 3.08 → 3.21 (3.07 in the perfect crystal)", "Al–Al 3.24 → 3.21 (3.07 in the perfect crystal)", "Al–Al 3.25 → 3.26 (3.11 in the perfect crystal)"], "columns": "atom | place at x = 0, in Å from the defect's middle | move to x = 1, in Å | moments at x = 0 and 1, in μB | Bader charges likewise", "nearest_atoms": ["Si1 | 0.47 -0.39 0.27 | -0.12 0.31 -0.06 | 0.24 0.00 | -0.17 -1.19", "Al1 | -0.34 2.15 0.35 | -0.01 0.05 0.10 | 0.14 0.00 | 2.22 2.33", "Al2 | -0.35 0.36 -2.16 | 0.03 -0.06 0.02 | 0.13 0.00 | 2.23 2.31", "N1 | 1.03 -0.48 2.13 | -0.01 0.01 -0.01 | 0.04 0.00 | -2.44 -2.40", "N2 | 1.04 -2.19 -0.26 | 0.03 -0.20 -0.03 | 0.04 0.00 | -2.43 -2.37", "Al3 | -1.96 -0.66 0.46 | -0.02 0.04 -0.01 | 0.06 0.00 | 2.33 2.33", "N3 | 2.69 0.42 -0.28 | 0.04 0.03 -0.01 | 0.01 0.00 | -2.36 -2.37", "Al4 | -0.50 -3.15 0.33 | 0.03 -0.03 -0.01 | 0.01 0.00 | 2.48 2.48", "N4 | -0.47 2.21 2.27 | -0.01 0.09 0.09 | 0.05 0.00 | -2.50 -2.51", "Al5 | 2.60 -3.12 0.32 | 0.01 -0.05 -0.01 | 0.01 0.00 | 2.48 2.48"]}, "curves_in_HSE06": {"columns": "x | Q in u½Å | the cell's energy in eV above its own minimum, of Si_Al–v_N(-1) | of Si_Al–v_N(-2). Brackets mark a point that the curve leaves out, as one charge's electrons are changing their state there or before it, and a dash one that wasn't obtained.", "points": ["-0.99 | -2.33 | 2.680 | (4.498)", "-0.80 | -1.89 | 1.470 | 3.140", "-0.59 | -1.39 | 0.660 | 2.123", "-0.37 | -0.86 | 0.214 | 1.421", "0.00 | 0.00 | 0.000 | 0.716", "0.25 | 0.59 | 0.069 | 0.408", "0.50 | 1.18 | 0.251 | 0.189", "0.75 | 1.77 | 0.524 | 0.050", "1.00 | 2.36 | 0.871 | 0.000", "1.43 | 3.36 | (1.512) | 0.166", "1.80 | 4.24 | – | 0.623", "2.17 | 5.12 | – | 1.416", "2.55 | 6.02 | – | 2.614"]}, "host_crystal": {"primitive_cell_Å": ["3.1071 0.0000 0.0000", "-1.5536 2.6908 0.0000", "0.0000 0.0000 4.9789"], "supercell_matrix": [[-4, 0, 0], [1, -2, 2], [2, 5, 0]], "nearest_image_Å": 12.4, "means_over_directions_in_r²SCAN": {"optical_permittivity": 4.24, "static_permittivity": 8.23, "mean_longitudinal_optical_phonon_meV": 113}, "masses_of_one_band_and_valley_in_HSE06": {"electron": {"density_of_states": 0.3, "harmonic_mean": 0.3}, "hole": {"density_of_states": 1.6, "harmonic_mean": 0.64}}}, "notes_on_the_results": {"notes_with_values_in_HSE06_unless_they_name_another_method": ["This Si_Al–v_N(-1) lies 0.58 eV above the lowest that was found at that charge, and so is metastable. The level between the two charges' lowest states is at 5.16 eV from the valence band's edge.", "Si_Al–v_N(-2) is never the lowest charge (a negative U), by at least 0.01 eV: -1 and -3 are equal at 5.14 eV from the valence band's edge."]}, "run_times": ["HSE06 relaxation and search for lower electronic states in our DFT code, 4 runs (159 atoms): 17 to 30 s each on one H100.", "HSE06 in our DFT code: both charges' relaxations, the points of both curves, and the searches for lower electronic states (159 atoms): 130 s on one H100.", "HSE06 relaxation of the perfect supercell, and band edges in the primitive cell, in our DFT code (160 atoms): 16 s on one H200.", "HSE06 electron–phonon couplings with the band edges in our DFT code (159 atoms): 96 s on one H100.", "DD-r²SCAN in our DFT code: both charges' relaxations, the points of both curves, and the searches for lower electronic states (159 atoms): 157 s on one H100.", "DD-r²SCAN relaxation of the perfect supercell, and band edges in the primitive cell, in our DFT code (160 atoms): 17 s on one H200.", "HISS in our DFT code: both charges' relaxations, the points of both curves, and the searches for lower electronic states (159 atoms): 171 s on one H100.", "HISS relaxation of the perfect supercell, and band edges in the primitive cell, in our DFT code (160 atoms): 34 s on one H200.", "r²SCAN in our DFT code: both charges' relaxations, the points of both curves, and the searches for lower electronic states (159 atoms): 466 s on 32 vCPUs (Intel Xeon 6975P-C).", "r²SCAN relaxation of the perfect supercell, and band edges in the primitive cell, in our DFT code (160 atoms): 12 s on one H200."]}